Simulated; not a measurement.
{"formula": "Ca2Ir4GaSi3", "space_group": "P-4m2", "property": "plasma frequency and Fermi velocity", "method": {"name": "r²SCAN", "program": "The DFT code and BoltzTraP2 26.3.1", "known_error": "In our tests on 28 metals, its plasma frequencies missed the measured ones by 13% in the median and were mostly too high, most of all in the magnets Fe and FeSn, at 1.7 and 2.6 times the measured."}, "notes": ["BoltzTraP2 interpolated the bands from 126 irreducible k-points. The sums over the Fermi surface are at 300 K, without spin–orbit coupling. The plasma frequency is Drude's, unscreened. All electrons are taken to have one mean free path λ, which isn't calculated. Correlations that make electrons heavier are left out."], "values": {"plasma_frequency_eV": 4.05, "rms_fermi_velocity_1e5_m_per_s": 5.35, "resistivity_times_mean_free_path_1e-16_ohm_m2": 16.7, "lowest_plasma_frequency_eV": 3.03, "highest_plasma_frequency_eV": 4.47, "resistivity_times_mean_free_path_along_best_axis_1e-16_ohm_m2": 13.6, "resistivity_times_mean_free_path_along_worst_axis_1e-16_ohm_m2": 30.7}, "structure": {"cell": {"a": 4.126, "c": 9.973}, "sites": [["Ca", "2g", 0, 0.5, 0.249], ["Ir", "1a", 0, 0, 0], ["Ir", "1b", 0.5, 0.5, 0], ["Ir", "2g", 0, 0.5, 0.6354], ["Ga", "1c", 0.5, 0.5, 0.5], ["Si", "1d", 0, 0, 0.5], ["Si", "2g", 0, 0.5, 0.8754]], "relaxed_in": "r²SCAN", "starting_structure": "a calculated one from the Alexandria database"}, "ground_state": {"method": "r²SCAN", "program": "dft", "energy_above_hull_meV_per_atom": 35, "magnetic_order": "none"}, "notes_on_the_results": {"notes": ["The plasma frequency is 4.47 eV in the ab plane and 3.03 along c, with a root mean square of 4.05. On their own k-mesh, these sums have 0.37 states per eV and atom at the Fermi level.", "The resistivity times λ is 13.6 × 10⁻¹⁶ Ω m² in the ab plane and 30.7 along c, with a harmonic mean of 16.7."]}, "run_times": {"this_property": ["r²SCAN single point with band energies (10 atoms, 256 k-points, bands at 56 k-points): 26 s on 4 vCPUs (AMD EPYC).", "r²SCAN single point with band energies, 2 runs (10 atoms, 256 k-points): 15 s (bands at 126 k-points) and 19 s (bands at 320 k-points) on 16 vCPUs (AMD EPYC).", "BoltzTraP2, band interpolation and Boltzmann transport, 2 runs (10 atoms, 9 bands): 4 s (56 irreducible k-points) and 4 s (126 irreducible k-points) on 4 vCPUs (AMD EPYC).", "Together these used 11 vCPU-minutes."]}}